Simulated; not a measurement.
{"formula": "MgZnPtO4", "space_group": "Imma", "property": "lattice thermal conductivity", "of": {"temperature_K": 600}, "method": {"name": "the phonons' Boltzmann equation with three-phonon, four-phonon and isotope scattering, and wave-like tunnelling between branches, on forces from r²SCAN", "program": "The DFT code, phono3py 4.13 and FourPhonon 1.3, with our own scripts for the force constants", "known_error": "In our test of r²SCAN near 300 K on 44 crystals that are bonded in three dimensions, it lay typically 13% above single crystals' measured values and 50% above polycrystals', and one in ten was off by a factor of 2."}, "notes": ["The conductivity is a mean over directions, for the perfect lattice as it is at 0 K, whether or not that survives to this temperature.", "The force constants were fitted to the forces in 100 randomly displaced supercells, with Born charges found by perturbation theory with r²SCAN.", "The strongest bonds set the cubic forces' share, which says little of a loosely held atom.", "The carriers' medians are weighted by the heat that each mode carries, and that of the free path needn't be the product of the other two. These medians follow whichever modes still carry the heat, so more scattering can raise them.", "Branches are counted from the lowest at each wavevector.", "The phonons' mesh has 630 wavevectors, and a listed mode's share of the heat is that of all its equivalent wavevectors together. The modes nearest Γ also stand for the longer waves that the mesh misses, so their shares, and those of the lowest frequencies, depend on the mesh.", "Tunnelling between branches is in the conductivity, and is left out of the shares of the heat and of the medians.", "The crystal is taken as perfectly ordered, and any mixing of its elements on one kind of site, as in a solid solution, would usually lower the conductivity, and greatly if their masses differ widely.", "Wavevectors q are in the reciprocal axes of the conventional cell.", "The values leave out spin–orbit coupling.", "The remaining notes are on the crystal's structure and ground state.", "The gap of an oxide of Zn, Cd, In or tetravalent Sn in r²SCAN is often half the real one."], "structure": {"cell": {"a": 5.913, "b": 6.125, "c": 8.488}, "sites": [["Mg", "4c", 0.25, 0.25, 0.25], ["Zn", "4e", 0, 0.25, 0.6479], ["Pt", "4a", 0, 0, 0], ["O", "8h", 0, 0.0215, 0.2384], ["O", "8i", 0.2263, 0.25, 0.0025]], "relaxed_in": "r²SCAN", "starting_structure": "a calculated one from the Alexandria database"}, "values": {"conductivity_W_per_m_K": 15, "conductivity_by_axis_W_per_m_K": {"a": 12, "b": 20, "c": 12}, "isotopically_pure_conductivity_W_per_m_K": 15, "conductivity_in_100_nm_grains_W_per_m_K": 8.1, "conductivity_by_axis_within_one_100_nm_grain_W_per_m_K": {"a": 7.3, "b": 11, "c": 5.7}, "frequency_below_which_heat_is_carried_in_100_nm_grains_cm-1": {"50%": 88, "90%": 255}, "percent_of_heat_by_the_lowest_three_branches_in_100_nm_grains": 72, "lattice_thermal_diffusivity_mm2_per_s": 4.2, "isochoric_heat_capacity_MJ_per_m3_K": 3.47, "heat_carriers": {"median_free_path_nm": 76, "median_speed_km_per_s": 3.1, "median_lifetime_ps": 22, "percent_of_heat_capacity_that_carries_half_the_heat": 0.79}, "frequency_below_which_heat_is_carried_cm-1": {"50%": 67, "90%": 196}, "percent_of_heat_by_frequency_cm-1": {"0 to 50": 30, "50 to 100": 45, "100 to 150": 11, "150 to 200": 4, "200 to 250": 4, "250 to 300": 1, "over 300": 4}, "percent_of_heat_by_branch": {"1": 25, "2": 41, "3": 19, "4": 1, "5": 0, "6": 0, "7 to 42": 13}, "modes_that_carry_the_most_heat": [{"branch": 2, "at": "q = (0, 0, 1/5)", "equivalent_wavevectors": 2, "frequency_cm-1": 25, "speed_km_per_s": 3.2, "lifetime_ps": 340, "percent_of_heat": 4.2}, {"branch": 2, "at": "q = (0, 1/7, 0)", "equivalent_wavevectors": 2, "frequency_cm-1": 25, "speed_km_per_s": 3.3, "lifetime_ps": 320, "percent_of_heat": 4.1}, {"branch": 3, "at": "q = (0, 1/7, 0)", "equivalent_wavevectors": 2, "frequency_cm-1": 52, "speed_km_per_s": 6.6, "lifetime_ps": 49, "percent_of_heat": 2.6}, {"branch": 1, "at": "q = (1/9, 1/7, 0)", "equivalent_wavevectors": 4, "frequency_cm-1": 31, "speed_km_per_s": 3.1, "lifetime_ps": 130, "percent_of_heat": 2.4}, {"branch": 2, "at": "q = (1/9, 0, 1/5)", "equivalent_wavevectors": 4, "frequency_cm-1": 30, "speed_km_per_s": 3.0, "lifetime_ps": 120, "percent_of_heat": 2.0}, {"branch": 2, "at": "q = (1/9, 1/7, 1/5)", "equivalent_wavevectors": 8, "frequency_cm-1": 42, "speed_km_per_s": 3.4, "lifetime_ps": 51, "percent_of_heat": 2.0}, {"branch": 3, "at": "q = (0, 1/7, 1/5)", "equivalent_wavevectors": 4, "frequency_cm-1": 67, "speed_km_per_s": 6.0, "lifetime_ps": 26, "percent_of_heat": 1.9}, {"branch": 3, "at": "q = (1/9, 1/7, 1/5)", "equivalent_wavevectors": 8, "frequency_cm-1": 73, "speed_km_per_s": 5.5, "lifetime_ps": 17, "percent_of_heat": 1.8}], "heat_capacity_weighted_anharmonic_linewidth_percent_of_frequency": 1.9, "cubic_forces_at_classical_thermal_displacements_percent_of_harmonic": 21, "four_phonon_percent_of_heat_carrying_phonons_scattering": 12, "tunnelling_percent_of_conductivity": 3}, "ground_state": {"method": "r²SCAN", "program": "dft", "energy_above_hull_meV_per_atom": 0, "magnetic_order": "none"}, "notes_on_the_results": {"notes": ["The conductivity would be 15% higher without four-phonon scattering, and unchanged in the relaxation-time approximation.", "Our own correction for the longest sound waves, which phono3py's mesh samples poorly, gives 14% of the conductivity.", "The grains' walls are taken to scatter every phonon. The conductivity in grains includes 0.45 W/(m K) of tunnelling, which was calculated again with the walls' scattering added to the modes' widths. The values by axis within one grain include tunnelling.", "Tunnelling isn't calculated again for the mean values without four-phonon scattering and with one isotope of each element, but is held at 0.45 W/(m K).", "By the fitted force constants, the lowest optical mode at Γ is 136 cm⁻¹, moving the atoms mostly along a, with 77% of its kinetic energy on Zn and 13% on Pt; and the lowest mode of the waves that double the cell, at q = (1/2, 0, 1/2), is 70 cm⁻¹, with 67% of its kinetic energy on Pt, 16% on O and 13% on Zn. A mode can be low because its atoms are heavy, so these shares needn't show which atom is held most loosely.", "A separate calculation of its harmonic spectrum, by frozen waves, found no imaginary mode at its own wavevectors."]}, "run_times": {"this_property": ["Drawing of randomly displaced supercells: 2 s on 4 vCPUs (AMD EPYC).", "r²SCAN single point, 65 runs: from 7 s (56 atoms, 9 k-points) to 80 s (70 atoms, 3×3×3 k-mesh) on 16 vCPUs, summing to 17 min.", "r²SCAN single point, 39 runs: from 12 s (42 atoms, 12 k-points) to 75 s (42 atoms, 36 k-points) on 4 vCPUs, summing to 22 min.", "r²SCAN DFPT permittivity and Born charges with their ground state (14 atoms, 144 k-points, further k-points of its own for the field's response): 40 s on 16 vCPUs (Intel Xeon).", "phono3py and FourPhonon, phonon Boltzmann transport with three-phonon scattering and randomly sampled four-phonon processes, after a fit of force constants to given forces (14 atoms, 630 three-phonon q-points): 3.9 min on 16 vCPUs (AMD EPYC).", "Together these used 7.1 vCPU-hours."]}}